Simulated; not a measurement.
{"formula": "Sr4ScV3O12", "space_group": "I4/mmm", "property": "band gap", "method": {"name": "HSE06, without phonons or spin–orbit coupling", "program": "dft", "known_error": "In our tests on seven magnetic oxides of Ti or V, HSE06's gap was 0.9 to 2.2 eV wider than the measured one."}, "notes": ["Whether the gap is direct is left open, since the calculated cell is nearly 4 copies of a smaller one, whose bands it folds together.", "HSE06 can hold up moments and open a false gap in a compound that is really a metal, as many with one d electron or a mixed valence are.", "The remaining notes are on the crystal's structure and ground state.", "r²SCAN+U can choose the wrong magnetic order, or give one to a crystal that really has none.", "A U can give moments to a compound with one d electron that really has none, as it does the metal SrVO₃, and VO₂, whose ions really pair.", "With a U, an order of the d orbitals can distort a crystal far more than it really does."], "caution": "The crystal's structure or ground state is in some doubt; see the notes after the results.", "values": {"band_gap_eV": 1.55, "gap_type": null, "least_direct_gap_eV": null, "sizes_of_the_largest_moments_within_atomic_spheres_μB": {"V": 0.74}}, "structure": {"cell": {"a": 7.761, "c": 7.868}, "sites": [["Sr", "8f", 0.25, 0.25, 0.25], ["Sc", "2a", 0, 0, 0], ["V", "2b", 0, 0, 0.5], ["V", "4c", 0, 0.5, 0], ["O", "4d", 0, 0.5, 0.25], ["O", "4e", 0, 0, 0.261], ["O", "8i", 0.2639, 0, 0], ["O", "8j", 0.2573, 0.5, 0]], "relaxed_in": "r²SCAN+U (U = 1 eV on V)", "starting_structure": "a calculated one from the Alexandria database"}, "ground_state": {"method": "r²SCAN+U", "program": "dft", "energy_above_hull_meV_per_atom": 35, "band_gap_eV": 0.26, "magnetic_order": "ferromagnetic", "kind_of_order_is_decided_in_this_method": false}, "notes_on_the_results": {"notes": ["The remaining notes are on the crystal's structure and ground state.", "The crystal's relaxation began in space group Im-3m with 20 atoms in the primitive cell, and didn't keep that symmetry.", "The magnetic order is undecided, since the lowest states are too close to rank with confidence.", "The gap depends on the order: in r²SCAN+U and on the same k-points, another state, with opposed spins and no net moment, has a gap that is 0.24 eV wider."]}, "run_times": {"this_property": ["HSE06 single point with band energies, 2 runs (20 atoms, 3×3×3 k-mesh, spin-polarised): 20 s (bands at 6 k-points) and 27 s (bands at 9 k-points) on 16 vCPUs (AMD EPYC)."]}}